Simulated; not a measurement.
{"formula": "SrTiO3", "space_group": "Pm-3m", "property": "a dopant's or impurity's charge states, levels and formation energy", "of": {"defect": "Au on Ti's site"}, "series": ["Guests on Ti's site in SrTiO3 (Pm-3m)", "Au on Ti's site in different crystals"], "results": {"r²SCAN": {"method": {"name": "r²SCAN supercell at one k-point, searched from several starting structures in PBEsol, corrected for its size, and set against HSE06's band edges, with the energies of the states that are stable or nearly so from a larger supercell of 130 atoms", "program": "VASP 6.6.1 for the supercells and the alignment of the band edges, and our DFT code for the host's permittivities, gap in HSE06 and competing phases, with our own scripts for the search, the relaxations and the size correction", "known_error": "As it's run here, against 33 measured levels of 4d and 5d metals on a site (21 in Si or Ge), this method was 0.18 eV off on average, or 14% of the gap (35% at worst), and mostly too high, where guessing mid-gap is 26% off. Any that it didn't find in the gap (5) count as at its edge. That passed our mark. The tests of the method as it's run here weren't blind: the calculation, and our rules for which values count, were refined after results on those cases had been seen, though nothing was fitted to them. Formation energies were checked only for 8 interstitial 3d metals in Si, and were 0.43 eV (16%) from measured ones on average, and mostly too low.", "formation_energies": "They are VASP's, all lowered by 0.03 eV, which is our DFT code's difference from it on single points at a charge of +1, each with its own elements. That is because VASP's PAW files here are lighter. At a charge of −3 the shifted energy still lies about 0.11 eV above our DFT code's."}, "values": {"host_band_gap_in_HSE06_eV": 3.33, "stable_charges": [1, 0, -1, -3], "further_charges_may_be_stable": true, "transition_levels": [{"charges": "+1/0", "above_valence_band_eV": 1.99, "below_conduction_band_eV": 1.34}, {"charges": "0/-1", "above_valence_band_eV": 2.05, "below_conduction_band_eV": 1.28}, {"charges": "-1/-3", "above_valence_band_eV": 2.53, "below_conduction_band_eV": 0.8}], "formation_energy_with_fermi_level_at_valence_band_top_eV": {"+1": 0.67, "0": 2.66, "-1": 4.71, "-2": 7.28, "-3": 9.76}, "formation_energy_with_fermi_level_in_mid_gap_eV": 2.34, "growth_for_these_energies": {"favours_the_defect": "most", "chemical_potentials_from_elements_at_0_K_eV": {"Au": 0.0, "Ti": -8.87}, "in_equilibrium_with": ["elemental Au", "O₂ gas at 1000 K and 1 bar", "solid Sr₄Ti₃O₁₀ from the Materials Project"]}, "unpaired_electrons": {"+1": 0, "0": 1, "-1": null, "-3": 0}}, "bader_charges": {"method": "Bader's partition of r²SCAN's density in our DFT code, on VASP's structures and spins, in units of e. They are usually much smaller than formal charges.", "by_the_cell's_charge": {"+1": {"guest": 1.76, "atom_that_it_replaces": 2.34, "nearest_neighbours": [{"element": "O", "count": 6, "mean_charge": -1.15, "in_the_perfect_crystal": -1.32}]}, "0": {"guest": 1.52, "atom_that_it_replaces": 2.34, "nearest_neighbours": [{"element": "O", "count": 6, "mean_charge": -1.18, "in_the_perfect_crystal": -1.32}]}, "−1": {"guest": 1.27, "atom_that_it_replaces": 2.34, "nearest_neighbours": [{"element": "O", "count": 6, "mean_charge": -1.21, "in_the_perfect_crystal": -1.32}]}, "−3": {"guest": 0.42, "atom_that_it_replaces": 2.34, "nearest_neighbours": [{"element": "O", "count": 2, "mean_charge": -1.19, "in_the_perfect_crystal": -1.32}]}}}, "second_code": {"method": "Our DFT code repeated the stable states in r²SCAN as single points on VASP's structures and spins, with its own PAW files and its own energies of the elements. It then searched each for a lower electronic state, with the spin free and the atoms held. The structures, the band edges, any change in a larger supercell and any hydrogen-like estimate are taken from the first calculation, so those aren't checked.", "levels_above_valence_band": {"(+1/0)": {"VASP_eV": 1.99, "dft_eV": 2.02, "difference_as_percent_of_the_gap": 1.1}, "(0/−1)": {"VASP_eV": 2.05, "dft_eV": 2.0, "difference_as_percent_of_the_gap": -1.7}, "(−1/−3)": {"VASP_eV": 2.53, "dft_eV": 2.48, "difference_as_percent_of_the_gap": -1.3}}, "formation_energy_from_the_elements_in_mid_gap": {"VASP_eV": 11.24, "dft_eV": 11.21, "difference_as_percent": -0.3}, "search_by_charge": {"+1": "It found no state more than 0.05 eV lower.", "0": "It found no state more than 0.05 eV lower.", "−1": "It found no state more than 0.05 eV lower.", "−3": "It found no state more than 0.05 eV lower."}}, "g0w0": {"method": "Our DFT code ran G₀W₀ from r²SCAN, without spin–orbit coupling, on the host's own cell, with a k-mesh of 4×4×4, and on the defect's closed shells, with the supercell's 60 sites and one k-point. A closed shell's quasiparticle gives the level with the atoms held, and our own code corrects that for the cell's size, taking its charge as a point. VASP's energy of the relaxation that follows is added where an electron leaves, and subtracted where one arrives. A level that takes several electrons at once is the mean of its steps. These levels weren't converged in the cell's size or checked against measurements, and a d or f level can depend strongly on the functional from which G₀W₀ starts.", "host's_gap_eV": 3.41, "levels": {"(+1/0)": {"r²SCAN's_level_as_percent_of_HSE06's_gap": 60, "no_value_in_G₀W₀": "A run gave no result."}, "(0/−1)": {"r²SCAN's_level_as_percent_of_HSE06's_gap": 62, "G₀W₀'s_level_above_its_valence_band_eV": 1.73, "as_percent_of_its_gap": 51, "steps": [{"from_charge": -1, "to_charge": 0, "G₀W₀'s_level_with_the_atoms_held_eV": 0.75, "r²SCAN's_relaxation_energy_eV": 1.02, "change_in_a_larger_supercell_eV": -0.03}]}, "(−1/−3)": {"r²SCAN's_level_as_percent_of_HSE06's_gap": 76, "G₀W₀'s_level_above_its_valence_band_eV": 2.3, "as_percent_of_its_gap": 67, "steps": [{"from_charge": -1, "to_charge": -2, "G₀W₀'s_level_with_the_atoms_held_eV": 3.4, "r²SCAN's_relaxation_energy_eV": 0.96, "change_in_a_larger_supercell_eV": 0.05}, {"from_charge": -3, "to_charge": -2, "G₀W₀'s_level_with_the_atoms_held_eV": 0.4, "r²SCAN's_relaxation_energy_eV": 1.53, "change_in_a_larger_supercell_eV": 0.19}]}}}}, "HSE06": {"method": {"name": "HSE06 supercell at one k-point, with the atoms relaxed from where r²SCAN left them after a search in PBEsol, and corrected for its size, with r²SCAN's changes of energy in a larger supercell of 130 atoms", "program": "Our DFT code, after the semilocal runs in VASP 6.6.1, with our own scripts for the search, the relaxations and the size correction", "known_error": "As it's run here, against 33 measured levels of 4d and 5d metals on a site (21 in Si or Ge), this method was 0.12 eV off on average, or 10% of the gap (32% at worst), and mostly too high, where guessing mid-gap is 26% off. Any that it didn't find in the gap (6) count as at its edge. That passed our mark. The tests of the method as it's run here weren't blind: the calculation, and our rules for which values count, were refined after results on those cases had been seen, though nothing was fitted to them."}, "values": {"host_band_gap_eV": 3.33, "stable_charges": [1, -1, -3], "further_charges_may_be_stable": true, "transition_levels": [{"charges": "+1/-1", "above_valence_band_eV": 1.81, "below_conduction_band_eV": 1.52}, {"charges": "-1/-3", "above_valence_band_eV": 2.37, "below_conduction_band_eV": 0.96}]}}, "DD-RSH-CAM": {"method": {"name": "DD-RSH-CAM supercell at one k-point, with the atoms relaxed from where r²SCAN left them after a search in PBEsol, and corrected for its size, with r²SCAN's changes of energy in a larger supercell of 130 atoms", "program": "Our DFT code, after the semilocal runs in VASP 6.6.1, with our own scripts for the search, the relaxations and the size correction", "known_error": "As it's run here, against 31 measured levels of 4d and 5d metals on a site (21 in Si or Ge), this method was 0.17 eV off on average, or 13% of the gap (32% at worst), and mostly too high, where guessing mid-gap is 25% off. Any that it didn't find in the gap (6) count as at its edge. That passed our mark. It gave no value for 2 more. The tests of the method as it's run here weren't blind: the calculation, and our rules for which values count, were refined after results on those cases had been seen, though nothing was fitted to them."}, "values": {"host_band_gap_eV": 4.27, "stable_charges": [1, -1, -2, -3], "further_charges_may_be_stable": true, "transition_levels": [{"charges": "+1/-1", "above_valence_band_eV": 2.14, "below_conduction_band_eV": 2.12}, {"charges": "-1/-2", "above_valence_band_eV": 2.7, "below_conduction_band_eV": 1.57}, {"charges": "-2/-3", "above_valence_band_eV": 2.79, "below_conduction_band_eV": 1.47}]}}}, "formation_energy_from_the_elements_in_mid_gap": {"about": "The guest comes from its element at 0 K, and any atom that it replaces returns to its own, so no compound limits their chemical potentials. The Fermi level is in the middle of HSE06's gap, and each method has its own lowest charge there. The elements have r²SCAN's structures and magnetic orders in each method, but for weak moments and moves worth under 0.05 eV, and any change that r²SCAN found in a larger supercell is added in each. Unless it's noted otherwise, the r²SCAN and rev-vdW-DF2 values are VASP's, shifted by our DFT code's difference from it on single points in r²SCAN. The HSE06 value comes from the same code and supercells as its levels, with no dispersion forces. The rev-vdW-DF2 value comes from single points in VASP on r²SCAN's structures and spins, at each charge within 0.5 eV of the lowest in r²SCAN. HSE06's and rev-vdW-DF2's formation energies haven't been checked against measurements. HSE06's value rests on elemental Ti, and a hybrid is poorly suited to a metal with partly filled d bands.", "r²SCAN": {"program": "VASP, shifted towards our DFT code", "charge": 1, "energy_eV": 11.21}, "HSE06": {"program": "our DFT code", "charge": 1, "energy_eV": 11.72, "by_charge_with_fermi_level_at_valence_band_top_eV": {"+1": 10.06, "−1": 13.69, "−3": 18.42}}, "rev-vdW-DF2": {"program": "VASP, shifted towards our DFT code", "charge": 1, "energy_eV": 10.76}, "agreement": {"on_the_sign": "they agree", "spread_eV": 0.96, "spread_as_percent_of_the_mean_size": 9}}, "explaining_quantities": {"about": "These are for the first supercell, and the charges that came out stable, except those whose energy is only an estimate. Each functional relaxes from the last one's structure, and stops once it's predicted to gain under 8 meV more (16 in r²SCAN, after its first step), so distances may be a few hundredths of an Å off its own minimum, or still the last one's. One k-point can split bonds that should be equal, by as much as 6% for a soft centre in a narrow gap, and so a splitting of that size doesn't show a real distortion. A guest's move off its site may be false too. Orbitals are Kohn–Sham ones at the supercell's one k-point, which misses the band edges, and count from that functional's own valence-band top with no correction for the cell's charge, so they aren't transition levels. The nearest atoms needn't all be bonded.", "host_band_edges_on_r²SCAN's_structure_with_the_mean_potentials_aligned": {"r²SCAN": {"valence_band_top_eV": 0.0, "conduction_band_bottom_eV": 2.24}, "HSE06": {"valence_band_top_eV": -0.7, "conduction_band_bottom_eV": 2.63}}, "r²SCAN": {"moments_and_shares": "within VASP's atomic spheres", "nearest_atoms_of_the_replaced_atom_Å": {"O": [1.95, 1.95, 1.95, 1.95, 1.95, 1.95]}, "by_charge": {"+1": {"no_atom_moved_in_this_functional": true, "nearest_atoms_Å": {"O": [1.98, 1.98, 1.98, 1.98, 1.98, 1.98]}, "guest_off_its_site_Å": 0.0, "largest_move_of_a_host_atom_Å": 0.25, "the_cell's_moment_μB": 0, "highest_filled_orbital": {"eV": -0.27, "percent_on_the_guest": 0}, "lowest_empty_orbital": {"eV": 1.84, "percent_on_the_guest": 38}}, "0": {"no_atom_moved_in_this_functional": true, "nearest_atoms_Å": {"O": [1.99, 2.0, 2.0, 2.0, 2.14, 2.14]}, "guest_off_its_site_Å": 0.01, "largest_move_of_a_host_atom_Å": 0.37, "the_cell's_moment_μB": 1, "moment_on_the_guest_μB": 0.4, "highest_filled_orbital": {"eV": 0.85, "percent_on_the_guest": 37}, "lowest_empty_orbital": {"eV": 1.76, "percent_on_the_guest": 40}}, "-1": {"is_settled": false, "nearest_atoms_Å": {"O": [1.99, 1.99, 2.01, 2.02, 2.32, 2.33]}, "guest_off_its_site_Å": 0.02, "largest_move_of_a_host_atom_Å": 0.59, "the_cell's_moment_μB": 0, "highest_filled_orbital": {"eV": 0.94, "percent_on_the_guest": 41}, "lowest_empty_orbital": {"eV": 2.25, "percent_on_the_guest": 43}}, "-3": {"nearest_atoms_Å": {"O": [1.98, 1.99, 2.47, 2.48, 2.81], "Sr": [2.87]}, "guest_off_its_site_Å": 0.99, "largest_move_of_a_host_atom_Å": 0.92, "the_cell's_moment_μB": 0, "highest_filled_orbital": {"eV": 0.55, "percent_on_the_guest": 42}, "lowest_empty_orbital": {"eV": 2.86, "percent_on_the_guest": 1}}}}, "HSE06": {"moments_and_shares": "Hirshfeld's and Voronoi's, in our DFT code", "nearest_atoms_of_the_replaced_atom_Å": {"O": [1.95, 1.95, 1.95, 1.95, 1.95, 1.95]}, "by_charge": {"+1": {"nearest_atoms_Å": {"O": [1.96, 1.96, 1.96, 1.97, 1.97, 1.97]}, "guest_off_its_site_Å": 0.0, "largest_move_of_a_host_atom_Å": 0.18, "the_cell's_moment_μB": 0, "highest_filled_orbital": {"eV": -0.22, "percent_on_the_guest": 0}, "lowest_empty_orbital": {"eV": 3.16, "percent_on_the_guest": 35}}, "-1": {"nearest_atoms_Å": {"O": [1.98, 1.98, 2.0, 2.01, 2.33, 2.34]}, "guest_off_its_site_Å": 0.01, "largest_move_of_a_host_atom_Å": 0.57, "the_cell's_moment_μB": 0, "highest_filled_orbital": {"eV": 0.81, "percent_on_the_guest": 36}, "lowest_empty_orbital": {"eV": 3.6, "percent_on_the_guest": 39}}, "-3": {"nearest_atoms_Å": {"O": [1.97, 1.98, 2.49, 2.51, 2.88], "Sr": [2.9]}, "guest_off_its_site_Å": 0.99, "largest_move_of_a_host_atom_Å": 0.82, "the_cell's_moment_μB": 0, "highest_filled_orbital": {"eV": 0.64, "percent_on_the_guest": 42}, "lowest_empty_orbital": {"eV": 4.05, "percent_on_the_guest": 1}}}}, "DD-RSH-CAM": {"moments_and_shares": "Hirshfeld's and Voronoi's, in our DFT code", "nearest_atoms_of_the_replaced_atom_Å": {"O": [1.95, 1.95, 1.95, 1.95, 1.95, 1.95]}, "by_charge": {"+1": {"nearest_atoms_Å": {"O": [1.95, 1.95, 1.95, 1.95, 1.95, 1.96]}, "guest_off_its_site_Å": 0.0, "largest_move_of_a_host_atom_Å": 0.14, "the_cell's_moment_μB": 0, "highest_filled_orbital": {"eV": -0.21, "percent_on_the_guest": 0}, "lowest_empty_orbital": {"eV": 4.08, "percent_on_the_guest": 35}}, "-1": {"nearest_atoms_Å": {"O": [1.98, 1.99, 2.0, 2.0, 2.34, 2.34]}, "guest_off_its_site_Å": 0.01, "largest_move_of_a_host_atom_Å": 0.55, "the_cell's_moment_μB": 0, "highest_filled_orbital": {"eV": 0.7, "percent_on_the_guest": 34}, "lowest_empty_orbital": {"eV": 4.4, "percent_on_the_guest": 41}}, "-2": {"nearest_atoms_Å": {"O": [2.1, 2.11, 2.13, 2.14, 2.32, 2.32]}, "guest_off_its_site_Å": 0.02, "largest_move_of_a_host_atom_Å": 0.55, "the_cell's_moment_μB": 1, "moment_on_the_guest_μB": 0.57, "highest_filled_orbital": {"eV": 1.13, "percent_on_the_guest": 43}, "lowest_empty_orbital": {"eV": 4.6, "percent_on_the_guest": 48}}, "-3": {"nearest_atoms_Å": {"O": [1.97, 1.98, 2.5, 2.52], "Sr": [2.89, 2.89]}, "guest_off_its_site_Å": 1.0, "largest_move_of_a_host_atom_Å": 0.77, "the_cell's_moment_μB": 0, "highest_filled_orbital": {"eV": 0.73, "percent_on_the_guest": 43}, "lowest_empty_orbital": {"eV": 5.01, "percent_on_the_guest": 1}}}}}, "structure": {"host": {"relaxed_in": "r²SCAN", "relaxed_by": "our DFT code", "cell": {"a": 3.907}, "sites": [["Sr", "1a", 0, 0, 0], ["Ti", "1b", 0.5, 0.5, 0.5], ["O", "3c", 0, 0.5, 0.5]], "starting_structure": "a measured one from the Crystallography Open Database"}, "defect_in_r²SCAN": {"supercell_vectors_Å": [[3.907, 7.813, 3.907], [3.907, 3.907, -7.813], [-3.907, 7.813, -3.907]], "the_16_nearest_atoms_from_the_guest_by_charge_Å": {"+1": [["O", -0.12, -1.96, 0.2], ["O", 1.97, -0.11, 0.1], ["O", -1.97, 0.11, -0.09], ["O", 0.12, 1.96, -0.2], ["O", 0.11, -0.22, -1.97], ["O", -0.11, 0.22, 1.97], ["Sr", -1.96, -1.94, -1.94], ["Sr", 1.96, 1.94, 1.95], ["Sr", -1.96, 1.96, -1.96], ["Sr", 1.96, -1.96, 1.96], ["Sr", 1.97, 1.95, -1.97], ["Sr", -1.97, -1.95, 1.97], ["Sr", 1.98, -1.97, -1.95], ["Sr", -1.98, 1.97, 1.96], ["Ti", -0.02, 3.95, -0.01], ["Ti", 0.02, -3.95, 0.02]], "0": [["O", 0.01, 0.21, -1.98], ["O", -1.98, -0.25, 0.0], ["O", -0.02, -0.2, 1.99], ["O", 1.99, 0.25, 0.0], ["O", 0.26, -2.11, -0.21], ["O", -0.22, 2.12, 0.25], ["Sr", 1.94, -1.96, 1.94], ["Sr", 1.93, 1.96, 1.95], ["Sr", -1.95, -1.95, -1.97], ["Sr", -1.96, 1.95, -1.96], ["Sr", 1.95, 1.98, -1.97], ["Sr", -1.97, -1.97, 1.95], ["Sr", 1.98, -1.95, -2.0], ["Sr", -2.0, 1.95, 1.98], ["Ti", 3.93, 0.0, -0.01], ["Ti", -0.02, 0.0, 3.94]], "-1, not settled": [["O", 0.03, 0.22, -1.98], ["O", -1.98, -0.27, -0.01], ["O", -0.02, -0.2, 2.0], ["O", 2.0, 0.26, 0.01], ["O", 0.47, -2.27, -0.15], ["O", -0.18, 2.27, 0.46], ["Sr", -1.95, 1.92, -1.93], ["Sr", -1.92, -1.93, -1.97], ["Sr", 1.93, -1.95, 1.94], ["Sr", 1.93, 1.96, 1.94], ["Sr", -1.93, -1.98, 1.96], ["Sr", 1.97, 1.98, -1.95], ["Sr", 2.01, -1.94, -1.99], ["Sr", -1.98, 1.95, 2.03], ["Ti", -3.92, -0.01, 0.02], ["Ti", 3.92, 0.0, 0.01]], "-3": [["O", 0.05, -1.41, -1.38], ["O", -0.25, 1.16, 1.6], ["O", -2.2, 0.78, -0.82], ["O", 2.12, 1.16, -0.52], ["O", 0.11, 1.01, -2.61], ["Sr", 2.11, -1.21, 1.52], ["Sr", -2.14, -1.2, 1.53], ["O", -0.22, 2.94, -0.48], ["Ti", -0.05, -3.09, -0.56], ["O", 0.1, -2.95, 1.37], ["Sr", 2.05, -1.0, -2.52], ["Sr", -2.05, -1.1, -2.49], ["O", -1.99, -2.86, -0.39], ["Sr", 1.8, 2.69, 1.4], ["Ti", -0.05, 0.83, 3.43], ["O", -0.23, -1.08, 3.38]]}}}, "notes": {"on all the methods": ["The perfect crystal gains by a distortion that a defect or a carrier set off in another calculation, so it is probably unstable at 0 K. These numbers count from the undistorted form, and a state whose cell has taken up that distortion comes out too low.", "Charges from +1 to −3 were calculated, in a supercell of 60 atoms whose images lie 9.6 Å apart. There, at one mean-value k-point, away from Γ, VASP relaxed 77 defect structures with PBEsol, and then, with r²SCAN, the best at each charge that the defect held. A relaxation stops, often at its first step in the second functional, once it is predicted to gain under 4 meV more in the first or 8 meV in the second (16 after its first step), and that gain is counted. One that runs out of steps may have up to 50 meV left. The size correction (after Kumagai and Oba) uses a static permittivity taken as over 200. In our DFT code's perturbation theory with r²SCAN a polar vibration is imaginary, at 91i cm⁻¹, so the crystal has no static permittivity of its own, and that vibration is taken as real and very soft. Of the structures in PBEsol, 52 began from random distortions, at charges of +1, 0, −1, −2 and −3. Where PBEsol left other forms near the best there, the lowest few were relaxed in r²SCAN too. Last, six in PBEsol began from the best structure of a nearby charge. That stage found no clearly lower state that is counted. Since the first supercell's size can decide between close structures, three more of them, at charges of +1 and −3, were relaxed in r²SCAN in a larger one too. No clearly lower state came of that.", "Only the nearest neighbours are listed, so longer bonds may be left out.", "Every value leaves out spin–orbit coupling, which in r²SCAN narrows the host's gap by 0.02 eV (1%). It is strong in the 5d shell of Au, so any level or spin that involves that shell is less sure.", "The host was relaxed with its symmetry kept. On a coarser k-mesh that both codes took, VASP's gap with the supercell's PAW files differs from our DFT code's in HSE06 by −0.077 eV (−2.3%), and in DD-RSH-CAM by −0.089 eV (−2.1%). The conduction-band bottom is set by our DFT code's gap, so depths below it from VASP's cells would change by as much against VASP's own.", "DD-RSH-CAM's share of exact exchange comes from the electronic permittivity in r²SCAN, and wasn't made self-consistent. Fitted to the screening in the random-phase approximation on r²SCAN's bands, its inverse range is 1.43 Å⁻¹.", "The search can still miss a lower structure. In 91 settled defects of a random sample, twelve further random starting structures at each charge that they held lowered the least energy at some Fermi level by over 0.1 eV in 11, in r²SCAN's first supercell. The median of those falls was 0.4 eV (17% of the gap), and the largest 1.9 eV. Counting unstable charges too, 27 of 424 states fell by over 0.1 eV. This record's values include no such further random structures.", "To scale any error here, 0.1 eV is 3% of this crystal's gap in HSE06. The tests and other runs of ours that the methods' notes cite mostly used earlier builds of the programs."], "on r²SCAN": ["Aligned by the mean electrostatic potential, HSE06's valence-band top lies 0.70 eV below r²SCAN's, and its conduction-band bottom 0.39 eV above r²SCAN's, whose gap is 2.24 eV with the supercell's settings. Unless it is said below, a deep level stays put while those edges move, so its depth changes by that edge's shift.", "With r²SCAN, VASP also relaxed the states that are stable or nearly so in a larger supercell, of 130 atoms whose images lie 12.4 Å apart, and corrected them likewise. That changed their energies by −0.02 eV at +1, −0.10 eV at 0, −0.13 eV at −1, −0.09 eV at −2 and +0.11 eV at −3. The results include those changes, while the structures and the relaxation that follows a capture are the first cell's. Any other charge takes the change of the nearest one that was repeated. Counting from the valence-band top, the first cell alone gave (+1/0) at 2.07 eV; (0/−1) at 2.08 eV; (−1/−3) at 2.41 eV. A still larger cell might move (−1/−3) by up to as much again, either way.", "The level (−1/−3) takes more than one electron at once, but there the charge −2 lies 0.05 eV higher, so near that a negative U isn't shown.", "At a charge of +1, it has 6 O at 1.98 Å, where Ti had 6 O at 1.95 Å. At a charge of −3, it has 2 O at 1.98 Å, where Ti had 6 O at 1.95 Å (of which 4 O are now 2.47 to 2.99 Å away), and lies 1.0 Å off the site, and one O atom has moved 0.9 Å off its site.", "Of that relaxation, 0.35 eV is the correction for the cell's size, mostly for the ions' polarisation beyond it. The motion and its forces are only those within the cell. By the forces that set off that motion, the phonons' mean energy is 70 meV, and so the Huang–Rhys factor is 15. That makes the band 0.65 eV wide at half its height in the cold, and 0.69 eV at 300 K. The two states' parabolas cross 0.20 eV up, which is the classical barrier to capture without light. Any error in HSE06's gap passes into these energies. Stiff modes rule the phonons' mean energy, so the Huang–Rhys factor is a lower bound. This isn't the light of a transition within Au's own d or f shells, which wasn't calculated. The hole is taken from its band's edge, though by this method it first traps itself in this crystal, by perhaps 0.15 eV, which would lower the zero-phonon line by as much. In our tests of an earlier version of this method in GaN, emission peaks were 0.15 to 0.9 eV too low, or 4 to 26% of its gap.", "Where Au has a partly filled d or f shell, its levels are less sure, since r²SCAN misplaces such a shell. The spin isn't settled, since in the first supercell, with two unpaired electrons the charge of −1 lies only about 0.05 eV higher than with none.", "O₂ is taken as no richer than at 1000 K and 1 bar, and all else is at 0 K. With the Fermi level less than 0.08 eV below the conduction-band bottom its energy is below zero, so it would form until it had pushed the Fermi level back.", "The charge 0 is stable by only 0.03 eV, which is within this method's error, so it may not be stable at all. In such a compound of Ti, HSE06's gap may be too wide as well as too narrow, and the levels' depths err with it. The edges' error also passes into the formation energies of charged states, and of those with a shallow or localised carrier.", "The chemical potentials rest on energies at 0 K in r²SCAN, by our DFT code, of the elements, the host and any competing phases, each relaxed within its symmetry and searched for lower magnetic states in small cells. Those phases were picked from lists of known and predicted crystals by earlier calculations and learned potentials' estimates, so one may have been missed. Unmeasured cells that seem to be only the host with a little of the guest weren't counted."], "on HSE06": ["Our DFT code then relaxed the perfect cell and six of the defect's structures in HSE06, on the same lattice. The perfect cell's atoms hardly moved. The valence-band top is the perfect cell's highest level, moved by HSE06's step from its k-point to the true top, and the gap of 3.3 eV is HSE06's by our DFT code.", "At each structure's end our DFT code searched for a lower electronic state, with the net spin free. The atoms were held in that search, so it can miss a state that is lower only once they have moved. For the states that count it found none more than 0.03 eV lower.", "With r²SCAN, VASP also relaxed the states that are stable or nearly so in a larger supercell, of 130 atoms whose images lie 12.4 Å apart, and corrected them likewise. That changed their energies by −0.02 eV at +1, −0.10 eV at 0, −0.13 eV at −1, −0.09 eV at −2 and +0.11 eV at −3. HSE06 wasn't run in that cell, and its energies at those charges are given the same changes. A still larger cell might move a level by up to as much again, either way. Any other charge takes the change of the nearest one that was repeated.", "As the Fermi level rises through the gap, the defect's charge goes from +1 to −1, then −3. (+1/−1) lies 1.81 eV above the valence-band top and 1.52 eV below the conduction-band bottom. It takes more than one electron at once, but there the charge 0 lies 0.09 eV higher, so near that a negative U isn't shown. (−1/−3) lies 2.37 eV above the valence-band top and 0.96 eV below the conduction-band bottom. It takes more than one electron at once, but there the charge −2 lies 0.09 eV higher, so near that a negative U isn't shown.", "At a charge of −1, it has 6 O at 1.98 to 2.34 Å, where Ti had 6 O at 1.95 Å. At a charge of +1, it has 6 O at 1.97 Å, where Ti had 6 O at 1.95 Å. At a charge of −3, it has 2 O at 1.97 Å, where Ti had 6 O at 1.95 Å (of which 4 O are now 2.49 to 3.00 Å away), and lies 1.0 Å off the site, and one O atom has moved 0.8 Å off its site.", "The defect's own relaxation in HSE06 gained 0.08 eV at +1, 0.07 eV at 0, 0.06 eV at −1, 0.05 eV at −2 and 0.10 eV at −3.", "The following capture's numbers are only for information, and aren't settled, since one of its two states isn't counted as stable. At a charge of −1 the defect can capture a hole from the valence-band top, which frees 1.73 eV. The atoms then move, by 2.4 amu^½ Å in mass-weighted distance, and give 1.08 eV to phonons, so the emission peaks at 0.64 eV. Of that relaxation, 0.33 eV is the correction for the cell's size, mostly for the ions' polarisation beyond it. The motion and its forces are only those within the cell. By the forces that set off that motion, the phonons' mean energy is 74 meV, and so the Huang–Rhys factor is 15. That makes the band 0.67 eV wide at half its height in the cold, and 0.71 eV at 300 K. The two states' parabolas cross 0.10 eV up, which is the classical barrier to capture without light. Any error in HSE06's gap passes into these energies. This capture is at the level (0/−1), 1.73 eV above the valence-band top and 1.60 eV below the conduction-band bottom. That isn't among the levels above, since the state at a charge of 0 misses being stable by 0.09 eV where it comes nearest. In that state, with one unpaired electron and 78% of the atoms' spin on one Au and two O, it has 6 O at 1.98 to 2.14 Å, where Ti had 6 O at 1.95 Å.", "Where Au has a partly filled d or f shell, its levels are less sure, since its starting structures and spins come from semilocal functionals, and a hybrid too can misplace such a shell.", "In such a compound of Ti, HSE06's gap may be too wide as well as too narrow, and the levels' depths err with it."], "on DD-RSH-CAM": ["Our DFT code then relaxed the perfect cell and six of the defect's structures in DD-RSH-CAM, on the same lattice. The perfect cell's atoms hardly moved. The valence-band top is the perfect cell's highest level, moved by DD-RSH-CAM's step from its k-point to the true top, and the gap of 4.3 eV is DD-RSH-CAM's by our DFT code. DD-RSH-CAM's share of exact exchange falls from 100% at short range to 18% at long range, which is the inverse of the crystal's electronic permittivity, and is half way between at 0.3 Å. Where a band edge is made of d levels whose shell isn't full, DD-RSH-CAM's gap can be far too wide: by 1 to 3 eV in the monoxides from MnO to NiO (Liu et al., 2020, J. Phys.: Condens. Matter 32, 015502). In our tests it is 0.7 eV too wide in TiO₂, whose shell is empty, and in LiCoO₂, whose cobalt has no moment, it is 6.5 eV where HSE06 gives 4.2.", "At each structure's end our DFT code searched for a lower electronic state, with the net spin free. The atoms were held in that search, so it can miss a state that is lower only once they have moved. For the states that count it found none more than 0.03 eV lower.", "With r²SCAN, VASP also relaxed the states that are stable or nearly so in a larger supercell, of 130 atoms whose images lie 12.4 Å apart, and corrected them likewise. That changed their energies by −0.02 eV at +1, −0.10 eV at 0, −0.13 eV at −1, −0.09 eV at −2 and +0.11 eV at −3. DD-RSH-CAM wasn't run in that cell, and its energies at those charges are given the same changes. A still larger cell might move a level by up to as much again, either way. Any other charge takes the change of the nearest one that was repeated.", "As the Fermi level rises through the gap, the defect's charge goes from +1 to −1, then −2, then −3. (+1/−1) lies 2.14 eV above the valence-band top and 2.12 eV below the conduction-band bottom. It takes more than one electron at once, but there the charge 0 lies 0.05 eV higher, so near that a negative U isn't shown. (−1/−2) lies 2.70 eV above the valence-band top and 1.57 eV below the conduction-band bottom. (−2/−3) lies 2.79 eV above the valence-band top and 1.47 eV below the conduction-band bottom.", "That puts (+1/0) 1.35 eV, (0/−1) 1.28 eV and (−1/−3) 0.80 eV below HSE06's conduction-band bottom.", "At a charge of −1, it has 6 O at 1.98 to 2.34 Å, where Ti had 6 O at 1.95 Å. At a charge of −2, with one unpaired electron and 53% of the atoms' spin on one Au, it has 6 O at 2.10 to 2.32 Å, where Ti had 6 O at 1.95 Å. At a charge of +1, it has 6 O at 1.95 Å, where Ti had 6 O at 1.95 Å. At a charge of −3, it has 2 O at 1.97 Å, where Ti had 6 O at 1.95 Å (of which 4 O are now 2.50 to 3.00 Å away), and lies 1.0 Å off the site, and one O atom has moved 0.8 Å off its site.", "The defect's own relaxation in DD-RSH-CAM gained 0.13 eV at +1, 0.12 eV at 0, 0.12 eV at −1, 0.12 eV at −2 and 0.23 eV at −3.", "The following capture's numbers are only for information, and aren't settled, since one of its two states isn't counted as stable. At a charge of 0 the defect can capture an electron from the conduction-band bottom, which frees 2.18 eV. The atoms then move, by 2.4 amu^½ Å in mass-weighted distance, and give 1.30 eV to phonons, so the emission peaks at 0.88 eV. Of that relaxation, 0.38 eV is the correction for the cell's size, mostly for the ions' polarisation beyond it. The motion and its forces are only those within the cell. By the forces that set off that motion, the phonons' mean energy is 85 meV, and so the Huang–Rhys factor is 15. That makes the band 0.78 eV wide at half its height in the cold, and 0.81 eV at 300 K. The two states' parabolas cross 0.15 eV up, which is the classical barrier to capture without light. Any error in DD-RSH-CAM's gap passes into these energies. This capture is at the level (0/−1), 2.09 eV above the valence-band top and 2.18 eV below the conduction-band bottom. That isn't among the levels above, since the state at a charge of 0 misses being stable by 0.05 eV where it comes nearest. In that state, with one unpaired electron and 80% of the atoms' spin on one Au and two O, it has 6 O at 1.98 to 2.14 Å, where Ti had 6 O at 1.95 Å.", "Where Au has a partly filled d or f shell, its levels are less sure, since its starting structures and spins come from semilocal functionals, and a hybrid too can misplace such a shell.", "The charge −2 is stable by only 0.04 eV, which is within this method's error, so it may not be stable at all."]}, "run_times": ["HSE06 single point, with a search for lower states, in our DFT code, 2 runs (60 atoms): 207 to 325 s each on 8 vCPUs (AMD EPYC).", "HSE06 relaxation, with a search for lower states, in our DFT code, 7 runs (60 atoms): 83 to 1,851 s each on 8 vCPUs (AMD EPYC, Intel Xeon).", "HSE06 band edges of the host in our DFT code (5 atoms): 6 s on 16 vCPUs (AMD EPYC).", "DD-RSH-CAM single point, with a search for lower states, in our DFT code, 2 runs (60 atoms): 187 to 386 s each on 8 vCPUs (AMD EPYC).", "DD-RSH-CAM relaxation, with a search for lower states, in our DFT code, 8 runs (60 atoms): 120 to 3,396 s each on 8 vCPUs (AMD EPYC, Intel Xeon).", "DD-RSH-CAM band edges of the host in our DFT code (5 atoms): 7 s on 16 vCPUs (AMD EPYC).", "HSE06 single point of a reference in our DFT code, 2 runs (1 to 2 atoms): 15 to 37 s each on 8 vCPUs (AMD EPYC).", "r²SCAN single point, with a search for lower states, in our DFT code, 5 runs (60 atoms): 37 to 51 s each on 8 vCPUs (AMD EPYC).", "r²SCAN single point of a reference in our DFT code, 2 runs (1 to 2 atoms): 6 to 7 s each on 8 vCPUs (AMD EPYC, Intel Xeon).", "G₀W₀ of the host in our DFT code (5 atoms): 16 s on 16 vCPUs (Intel Xeon).", "G₀W₀ of a doped supercell in our DFT code, 3 runs (60 atoms): 59 to 77 s each on 16 vCPUs (Intel Xeon)."]}